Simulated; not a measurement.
{"formula": "Ba2Mg2B2TeO10", "space_group": "Cmce", "property": "orbital make-up of the electronic states", "method": {"name": "r²SCAN, with Löwdin's projections of the states", "program": "our DFT code", "known_error": "In our tests on 61 crystals, our DFT code and VASP agreed within 0.05 eV on a centre and 1 point on a share nine times in ten, but another choice of orbitals often changes a share by 10 to 60% of itself, and typically moves a centre by 0.1 eV, or by 0.3 for an early metal's d and 0.7 for a metal's p."}, "notes": ["Our DFT code projects the states on free atoms' orbitals, made orthogonal by Löwdin's method, and our own script averages over energy, so counts and shares are approximate.", "A shell's centre is the mean energy of the middle 80% of its filled states, over all its element's atoms, and its marks are the means around their 10% and 90% points. Its count includes its share of the bonds, so a formally empty shell has one too.", "What a shell has below the lowest energy that is counted, as in the 2s bands of N, O and F, is left out, so its count can be short.", "Energies are from the valence-band top, and states are counted down to −12 eV, or −17 for Ba 5p and Te 5s. A shell may have gaps between its marks, so its centre is a mean and needn't be a level. Weight in a distant band can pull a mark far out, and the centre too.", "The shares of the highest filled and the lowest empty state are means over any states that are degenerate with them. Those within 0.3 eV can differ, since a flatter band nearby can outweigh that state.", "The rest of the states lies in shells that aren't named, such as most elements' outer s, or in no orbital, as between the atoms. Most metals' empty p shells aren't projected on, so their neighbours' counts and shares take in part of that weight.", "The empty d shell of Ba is projected on for the shares, and not for the counts.", "The d shell of Ba is wide enough to take in part of the neighbours' states, so its weight in the filled states can be too high.", "These states are calculated without spin–orbit coupling, which would split Ba 5p and Te 5p.", "The remaining notes are on the crystal's structure and ground state.", "The gap in r²SCAN is typically 20 to 30% too narrow, by our tests."], "values": {"filled_shells": {"Ba 5p": {"electrons_per_atom": 5.9, "centre_eV": -10.31, "lower_mark_eV": -10.6, "upper_mark_eV": -8.8}, "B 2p": {"electrons_per_atom": 1.1, "centre_eV": -4.59, "lower_mark_eV": -6.7, "upper_mark_eV": -3.0}, "Te 5s": {"electrons_per_atom": 0.7, "centre_eV": -9.29, "lower_mark_eV": -10.2, "upper_mark_eV": -6.4}, "Te 5p": {"electrons_per_atom": 1.3, "centre_eV": -5.24, "lower_mark_eV": -7.5, "upper_mark_eV": -3.2}, "O 2p": {"electrons_per_atom": 5.2, "centre_eV": -2.41, "lower_mark_eV": -5.8, "upper_mark_eV": -0.6}}, "shares_within_0.3_eV_of_the_valence_band_top_percent": {"O 2p": 96, "Ba 5d": 2, "the rest": 2}, "shares_within_0.3_eV_of_the_conduction_band_bottom_percent": {"O 2p": 39, "Te 5s": 26, "Ba 5d": 2, "B 2p": 1, "the rest": 32}, "shares_of_the_highest_filled_state_percent": {"O 2p": 97, "Ba 5d": 1, "the rest": 1}, "shares_of_the_lowest_empty_state_percent": {"O 2p": 34, "Te 5s": 24, "Ba 5d": 2, "B 2p": 1, "the rest": 39}}, "structure": {"cell": {"a": 6.184, "b": 10.406, "c": 12.959}, "sites": [["Ba", "8f", 0, 0.1628, 0.435], ["Mg", "8e", 0.25, 0.4138, 0.25], ["B", "8f", 0, 0.1611, 0.1976], ["Te", "4a", 0, 0, 0], ["O", "8f", 0, 0.0495, 0.2525], ["O", "8f", 0, 0.1582, 0.0891], ["O", "8f", 0, 0.2209, 0.7427], ["O", "16g", 0.2203, 0.079, 0.9185]], "relaxed_in": "r²SCAN", "starting_structure": "a calculated one from the Open Quantum Materials Database"}, "ground_state": {"method": "r²SCAN", "program": "our DFT code", "energy_above_hull_meV_per_atom": 0, "magnetic_order": "none"}, "notes_on_the_results": {"notes": ["The highest energy at which Ba 5p holds most of the states is −10.03 eV, and the next band begins 0.40 eV above that."]}, "run_times": {"this_property": ["Our DFT code, r²SCAN single point with density of states, 2 runs (34 atoms, 75 k-points, 605-point k-mesh for the density of states): 54 to 56 s each on 16 vCPUs (AMD EPYC).", "Of these, the runs added for the analysis of the shells (methods run: r²SCAN) used 15 vCPU-minutes.", "Of these, the runs added for the analysis of the band edges (methods run: r²SCAN) used 14 vCPU-minutes.", "A calculation may also rest on runs that weren't added for it."]}}